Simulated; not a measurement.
{"formula": "V2CoIr", "space_group": "P4/mmm", "property": "a calculation that gave no result", "of": {"calculation": "the spins' linear response", "settings": {"transition": "Néel", "functional": "r2SCAN"}}, "method": {"name": "the spins' linear response, for the crystal as relaxed in r²SCAN", "program": "dft"}, "notes": ["The remaining notes are on the crystal's structure and ground state.", "r²SCAN puts the magnetic metals Cr, Fe and Co too low in energy beside many of their compounds, so one that has been made can seem unstable, most of all where that element is among its competing phases.", "r²SCAN can give a metal moments that are too large, or that the real one lacks, and can choose the wrong order."], "structure": {"cell": {"a": 3.775, "c": 3.563}, "sites": [["V", "2e", 0, 0.5, 0.5], ["Co", "1a", 0, 0, 0], ["Ir", "1c", 0.5, 0.5, 0]], "relaxed_in": "r²SCAN", "starting_structure": "a calculated one from the Alexandria database"}, "ground_state": {"method": "r²SCAN", "program": "dft", "energy_above_hull_meV_per_atom": 119, "magnetic_order": "antiferromagnetic"}, "notes_on_the_results": {"notes": ["The calculation in r²SCAN gave no ordering temperature. The response couldn't be completed, as happens where a moment dies on the finer mesh or the state is unstable, so there are no values."]}, "run_times": {"this_calculation": ["r²SCAN single point (8 atoms, 150 k-points, spin-polarised, light settings): 8 s on 4 vCPUs (Intel Xeon).", "r²SCAN single point with exchange couplings, stopped by an error (8 atoms, 1,183 k-points, spin-polarised): 5.1 min on 16 vCPUs (AMD EPYC).", "Together these used 82 vCPU-minutes."]}}